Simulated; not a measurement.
{"formula": "Cu4P3Se4", "space_group": "P-1", "property": "band gap under pressure", "method": {"name": "r²SCAN, from cells of slightly less and more volume with the shape and atoms relaxed, at 0 K", "program": "dft", "known_error": "In our tests of r²SCAN on nine mostly stiff crystals without moments, the gap's dE/d ln V was on average 1.0 eV from the measured one and its dE/dP 7 meV per GPa, though a soft crystal's error per GPa can be many times that."}, "notes": ["The remaining notes are on the crystal's structure and ground state.", "r²SCAN puts Cu's and Ag's filled d levels too high, so such a compound's gap is typically 0.6 to 1.1 eV too narrow, and can close."], "caution": "Some of these results are doubtful; see the notes after them.", "values": {"gap_slope_with_pressure_meV_per_GPa": null, "gap_slope_with_log_volume_eV": null, "least_direct_gap_slope_with_log_volume_eV": 0.17, "hydrostatic_bulk_modulus_GPa": 39.2}, "structure": {"cell": {"a": 6.439, "b": 7.077, "c": 10.609, "alpha": 73.28, "beta": 75.19, "gamma": 77.37}, "sites": [["Cu", "2i", 0.1144, 0.0857, 0.0931], ["Cu", "2i", 0.1472, 0.5102, 0.2572], ["Cu", "2i", 0.295, 0.7882, 0.6907], ["Cu", "2i", 0.3739, 0.1213, 0.2552], ["P", "2i", 0.096, 0.0255, 0.5678], ["P", "2i", 0.1527, 0.3932, 0.9779], ["P", "2i", 0.3328, 0.5604, 0.0466], ["Se", "2i", 0.1943, 0.8424, 0.2917], ["Se", "2i", 0.2315, 0.4522, 0.7527], ["Se", "2i", 0.2904, 0.275, 0.4373], ["Se", "2i", 0.2925, 0.878, 0.9089]], "relaxed_in": "r²SCAN", "starting_structure": "a calculated one from the Materials Cloud three-dimensional crystals database, as copied in the data set Massive Atomic Diversity"}, "ground_state": {"method": "r²SCAN", "program": "dft", "energy_above_hull_meV_per_atom": 7, "band_gap_eV": 1.07, "magnetic_order": "none"}, "notes_on_the_results": {"notes": ["With 2% less and more volume (steps of 0.02 in ln V), and the shape and atoms relaxed, the pressure changes by +0.86 and −0.71 GPa, which is a bulk modulus of 39.2 GPa. Each 1% of volume changes a by 0.32%, b by 0.34% and c by 0.35%, and the angles too.", "The r²SCAN gap changes by −13 meV when squeezed and by +23 meV when stretched. Those make no single slope. The squeezed side alone gives a dE/d ln V of 0.67 eV and the stretched side 1.13, and neither counts as a result.", "The least direct gap changes by 0 meV when squeezed and by +6 meV when stretched, so its dE/d ln V is 0.17 eV and its dE/dP is −4.2 meV per GPa. The two sides differ, so that slope is rough.", "A slope of under 1 eV in the volume is within the method's error, so even its sign is unsure."]}, "run_times": {"this_property": ["r²SCAN relaxation in a fixed cell, 11 runs (22 atoms, 90 k-points): from 63 s to 2.3 min (both of those: 7 steps) on 16 vCPUs (AMD EPYC), summing to 17 min.", "r²SCAN single point with band energies, 3 runs (22 atoms, 24 k-points, bands at 81 k-points): 25 to 31 s each on 16 vCPUs (AMD EPYC), summing to 83 s.", "Together these used 4.9 vCPU-hours."]}}